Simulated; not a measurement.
{"formula": "C10H22Cl6Ga2Se2", "space_group": "P-1", "property": "orbital make-up of the electronic states", "method": {"name": "r²SCAN+rVV10, with Löwdin's projections of the states", "program": "our DFT code", "known_error": "In our tests on 61 crystals, our DFT code and VASP agreed within 0.05 eV on a centre and 1 point on a share nine times in ten, but another choice of orbitals often changes a share by 10 to 60% of itself, and typically moves a centre by 0.1 eV, or by 0.3 for an early metal's d and 0.7 for a metal's p."}, "notes": ["Our DFT code projects the states on free atoms' orbitals, made orthogonal by Löwdin's method, and our own script averages over energy, so counts and shares are approximate.", "A shell's centre is the mean energy of the middle 80% of its filled states, over all its element's atoms, and its marks are the means around their 10% and 90% points. Its count includes its share of the bonds, so a formally empty shell has one too.", "Energies are from the valence-band top, and states are counted down to −12 eV, or −17 for Ga 4s, Ga 4p, C 2p, Se 4p and Cl 3p. A shell may have gaps between its marks, so its centre is a mean and needn't be a level. Weight in a distant band can pull a mark far out, and the centre too.", "The shares of the highest filled and the lowest empty state are means over any states that are degenerate with them. Those within 0.3 eV can differ, since a flatter band nearby can outweigh that state.", "The rest of the states lies in shells that aren't named, such as most elements' outer s, or in no orbital, as between the atoms.", "These states are calculated without spin–orbit coupling, which would split Se 4p.", "The remaining notes are on the crystal's structure and ground state.", "In a crystal of molecules, the gap in r²SCAN+rVV10 was typically 35 to 45% narrower than by G₀W₀ in our tests."], "structure": {"cell": {"a": 6.145, "b": 7.131, "c": 12.81, "alpha": 86, "beta": 85.42, "gamma": 66.68}, "sites": [["Ga", "2i", 0.2478, 0.4724, 0.1949], ["C", "2i", 0.3087, 0.951, 0.35], ["C", "2i", 0.3065, 0.7907, 0.5315], ["C", "2i", 0.4574, 0.8005, 0.4329], ["C", "2i", 0.4603, 0.9687, 0.2535], ["C", "2i", 0.4875, 0.0961, 0.0257], ["H", "2i", 0.173, 0.8998, 0.3281], ["H", "2i", 0.1738, 0.732, 0.5154], ["H", "2i", 0.212, 0.9423, 0.5633], ["H", "2i", 0.2147, 0.1012, 0.3833], ["H", "2i", 0.3489, 0.9136, 0.9426], ["H", "2i", 0.4156, 0.6906, 0.5921], ["H", "2i", 0.3997, 0.1549, 0.5481], ["H", "2i", 0.4145, 0.9635, 0.7319], ["H", "2i", 0.4183, 0.2325, 0.9743], ["H", "2i", 0.4443, 0.1776, 0.783], ["H", "2i", 0.4556, 0.3509, 0.5996], ["Se", "2i", 0.2501, 0.1439, 0.1452], ["Cl", "2i", 0.0569, 0.7115, 0.0821], ["Cl", "2i", 0.0802, 0.5254, 0.3507], ["Cl", "2i", 0.381, 0.5687, 0.814]], "relaxed_in": "r²SCAN+rVV10", "starting_structure": "a measured one from the Crystallography Open Database"}, "values": {"filled_shells": {"Ga 4s": {"electrons_per_atom": 0.9, "centre_eV": -7.33, "lower_mark_eV": -14.6, "upper_mark_eV": -4.2}, "Ga 4p": {"electrons_per_atom": 1.5, "centre_eV": null, "lower_mark_eV": null, "upper_mark_eV": -1.6}, "C 2p": {"electrons_per_atom": 3.3, "centre_eV": null, "lower_mark_eV": null, "upper_mark_eV": -0.9}, "H 1s": {"electrons_per_atom": 0.7, "centre_eV": -3.96, "lower_mark_eV": -9.2, "upper_mark_eV": -0.9}, "Se 4p": {"electrons_per_atom": 3.8, "centre_eV": null, "lower_mark_eV": null, "upper_mark_eV": -0.2}, "Cl 3p": {"electrons_per_atom": 5.4, "centre_eV": -1.34, "lower_mark_eV": -3.4, "upper_mark_eV": -0.4}}, "shares_within_0.3_eV_of_the_valence_band_top_percent": {"Cl 3p": 44, "Se 4p": 40, "C 2p": 7, "H 1s": 5, "Ga 4p": 1, "Ga 4s": 1, "the rest": 2}, "shares_within_0.3_eV_of_the_conduction_band_bottom_percent": {"Ga 4s": 33, "Se 4p": 19, "Cl 3p": 18, "C 2p": 9, "Ga 4p": 3, "H 1s": 2, "the rest": 16}, "shares_of_the_highest_filled_state_percent": {"Cl 3p": 43, "Se 4p": 37, "H 1s": 8, "C 2p": 7, "Ga 4p": 2, "the rest": 2}, "shares_of_the_lowest_empty_state_percent": {"Ga 4s": 35, "Cl 3p": 18, "Se 4p": 17, "C 2p": 9, "H 1s": 3, "Ga 4p": 2, "the rest": 17}}, "ground_state": {"method": "r²SCAN+rVV10", "program": "our DFT code", "energy_above_hull_meV_per_atom": 22, "magnetic_order": "none"}, "notes_on_the_results": {"notes": ["Part of Ga 4p lies far down, among the s bands, which pull its lower mark down to −14.6 eV, and can pull its centre too, which comes out at −6.30 eV, so neither is given as a value.", "Part of C 2p lies far down, among the s bands, which pull its lower mark down to −8.2 eV, and can pull its centre too, which comes out at −3.51 eV, so neither is given as a value.", "Part of Se 4p lies far down, among the s bands, which pull its lower mark down to −7.1 eV, and can pull its centre too, which comes out at −2.24 eV, so neither is given as a value."]}, "run_times": {"this_property": ["Our DFT code, r²SCAN+rVV10 single point with density of states (42 atoms, 60 k-points, 450-point k-mesh for the density of states): 3.6 min on 16 vCPUs (Intel Xeon)."]}}